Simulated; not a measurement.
{"formula": "SnP4O11", "space_group": "P2_1/c", "property": "Mössbauer parameters", "of": {"nucleus": "119Sn"}, "method": {"name": "r²SCAN", "program": "dft", "known_error": "In our tests its isomer shifts missed 27 measured ones by 0.12 mm/s on average, and its splittings were typically a quarter off, and too large for tin(II)."}, "notes": ["The parameters are for atoms at rest. Velocities are for the γ ray of 23.87 keV. The splitting has the sign of eQVzz, for the excited level's tabulated quadrupole moment Q of −132 mb (Stone, IAEA, INDC(NDS)-0833, 2021).", "The isomer shift is against CaSnO₃ or SnO₂, from the density at the nucleus by a straight line that is fitted to the measured shifts of 27 sites. How well it ranks similar crystals hasn't been tested.", "Spin–orbit coupling is left out, which can move the gradients at and beside Sn. In our tests it moved some heavy elements' by next to nothing, and Bi's in Bi₂Se₃ by over half.", "The remaining notes are on the crystal's structure and ground state.", "The gap in r²SCAN is typically 20 to 30% too narrow, by our tests."], "caution": "The crystal's structure or ground state is in some doubt; see the notes after the results.", "structure": {"cell": {"a": 5.966, "b": 22.462, "c": 7.598, "beta": 103.94}, "sites": [["Sn", "4e", -0.0097, 0.1048, 0.4099], ["P", "4e", 0.313, 0.0766, 0.8731], ["P", "4e", 0.3744, 0.6831, 0.518], ["P", "4e", 0.4199, 0.6917, 0.9198], ["P", "4e", 0.4255, 0.0207, 0.2362], ["O", "4e", 0.1006, 0.0808, 0.7292], ["O", "4e", 0.1704, 0.6632, 0.3837], ["O", "4e", 0.2212, 0.679, -0.0004], ["O", "4e", 0.2768, 0.0179, 0.3637], ["O", "4e", 0.2629, 0.0439, 1.041], ["O", "4e", 0.315, 0.6966, 0.703], ["O", "4e", 0.3536, 0.5538, 0.2344], ["O", "4e", 0.3691, 0.1554, 0.5433], ["O", "4e", 0.4092, 0.1401, 0.9453], ["O", "4e", 0.4705, 0.5476, 0.6755], ["O", "4e", 0.4992, 0.7398, 0.467]], "relaxed_in": "r²SCAN", "starting_structure": "a calculated one from the Materials Project"}, "values": {"sites": {"Sn": {"isomer_shift_mm_per_s": 4.55, "quadrupole_splitting_mm_per_s": -0.68, "Vzz_1e21_V_per_m2": 7.54, "asymmetry": 0.71, "Vzz_axis": "at 78° to its shortest bond (to O)"}}}, "ground_state": {"method": "r²SCAN", "program": "dft", "energy_above_hull_meV_per_atom": 44, "magnetic_order": "none"}, "notes_on_the_results": {"notes": ["By Löwdin's projections, Sn's valence shell holds 1.91 s and 0.93 p electrons, of which the p orbital along the axis of Vzz holds 0.25 electrons, and the two across it 0.34 each on average. These counts move charge from anions to cations, so they compare only between sites with like neighbours, and to about 0.03 electron. In our tests an imbalance of under 0.2 electron followed the gradient poorly. In a few test crystals an s electron was worth about +3.6 mm/s of shift, and a p electron −0.4.", "The remaining notes are on the crystal's structure and ground state.", "The crystal's relaxation moved far from the starting structure.", "Another structure of this formula, one from the Materials Project in space group Cmce, lies 19 meV per atom below the crystal."]}, "run_times": {"this_property": ["r²SCAN single point with electric field gradients (64 atoms, 40 k-points): 35 s on 16 vCPUs (Intel Xeon).", "r²SCAN single point (64 atoms, 40 k-points): 61 s on 16 vCPUs (Intel Xeon).", "Together these used 26 vCPU-minutes."]}}